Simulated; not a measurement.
{"formula": "C18H10S2", "space_group": "P2_1/c", "property": "orbital make-up of the electronic states", "method": {"name": "r²SCAN+rVV10, with Löwdin's projections of the states", "program": "our DFT code", "known_error": "In our tests on 61 crystals, our DFT code and VASP agreed within 0.05 eV on a centre and 1 point on a share nine times in ten, but another choice of orbitals often changes a share by 10 to 60% of itself, and typically moves a centre by 0.1 eV, or by 0.3 for an early metal's d and 0.7 for a metal's p."}, "notes": ["Our DFT code projects the states on free atoms' orbitals, made orthogonal by Löwdin's method, and our own script averages over energy, so counts and shares are approximate.", "A shell's centre is the mean energy of the middle 80% of its filled states, over all its element's atoms, and its marks are the means around their 10% and 90% points. Its count includes its share of the bonds, so a formally empty shell has one too.", "Energies are from the valence-band top, and states are counted down to −12 eV, or −17 for C 2p and S 3p. A shell may have gaps between its marks, so its centre is a mean and needn't be a level. Weight in a distant band can pull a mark far out, and the centre too.", "The shares of the highest filled and the lowest empty state are means over any states that are degenerate with them. Those within 0.3 eV can differ, since a flatter band nearby can outweigh that state.", "The rest of the states lies in shells that aren't named, such as most elements' outer s, or in no orbital, as between the atoms.", "The remaining notes are on the crystal's structure and ground state.", "In a crystal of molecules, the gap in r²SCAN+rVV10 was typically 35 to 45% narrower than by G₀W₀ in our tests."], "structure": {"cell": {"a": 9.395, "b": 5.844, "c": 13.087, "beta": 121.54}, "sites": [["C", "4e", 0.0319, 0.2028, 0.0694], ["C", "4e", 0.083, 0.5412, 0.4389], ["C", "4e", 0.1129, 0.1598, 0.0082], ["C", "4e", 0.1805, 0.5454, 0.3828], ["C", "4e", 0.184, 0.7114, 0.3072], ["C", "4e", 0.2816, 0.1509, 0.9105], ["C", "4e", 0.2887, 0.6829, 0.2632], ["C", "4e", 0.3885, 0.1791, 0.8677], ["C", "4e", 0.3919, 0.0097, 0.7947], ["H", "4e", 0.0566, 0.1428, 0.6221], ["H", "4e", 0.1051, 0.6386, 0.7834], ["H", "4e", 0.289, 0.6893, 0.7033], ["H", "4e", 0.4678, 0.1711, 0.3914], ["H", "4e", 0.4748, 0.0279, 0.761], ["S", "4e", 0.2571, 0.1598, 0.503]], "relaxed_in": "r²SCAN+rVV10", "starting_structure": "a measured one from the Crystallography Open Database"}, "values": {"filled_shells": {"C 2p": {"electrons_per_atom": 3.1, "centre_eV": null, "lower_mark_eV": null, "upper_mark_eV": -1.8}, "H 1s": {"electrons_per_atom": 0.7, "centre_eV": -6.42, "lower_mark_eV": -10.1, "upper_mark_eV": -3.7}, "S 3p": {"electrons_per_atom": 4.0, "centre_eV": -4.03, "lower_mark_eV": -8.5, "upper_mark_eV": -0.7}}, "shares_within_0.3_eV_of_the_valence_band_top_percent": {"C 2p": 55, "S 3p": 44, "the rest": 1}, "shares_within_0.3_eV_of_the_conduction_band_bottom_percent": {"C 2p": 93, "S 3p": 2, "the rest": 5}, "shares_of_the_highest_filled_state_percent": {"C 2p": 57, "S 3p": 42, "the rest": 1}, "shares_of_the_lowest_empty_state_percent": {"C 2p": 93, "S 3p": 2, "the rest": 5}}, "ground_state": {"method": "r²SCAN+rVV10", "program": "our DFT code", "energy_above_hull_meV_per_atom": 144, "magnetic_order": "none"}, "notes_on_the_results": {"notes": ["Part of C 2p lies far down, among the s bands, which pull its lower mark down to −12.4 eV, and can pull its centre too, which comes out at −5.99 eV, so neither is given as a value."]}, "run_times": {"this_property": ["Our DFT code, r²SCAN+rVV10 single point with density of states (60 atoms, 45 k-points, 300-point k-mesh for the density of states): 74 s on 16 vCPUs (Intel Xeon)."]}}